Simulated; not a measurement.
{"formula": "Rh3IrAl4", "space_group": "Pmmm", "property": "orbital make-up of the electronic states", "method": {"name": "r²SCAN, with Löwdin's projections of the states", "program": "our DFT code", "known_error": "In our tests on 61 crystals, our DFT code and VASP agreed within 0.05 eV on a centre and 1 point on a share nine times in ten, but another choice of orbitals often changes a share by 10 to 60% of itself, and typically moves a centre by 0.1 eV, or by 0.3 for an early metal's d and 0.7 for a metal's p."}, "notes": ["Our DFT code projects the states on free atoms' orbitals, made orthogonal by Löwdin's method, and our own script averages over energy, so counts and shares are approximate.", "A shell's centre is the mean energy of the middle 80% of its filled states, over all its element's atoms, and its marks are the means around their 10% and 90% points. Its count includes its share of the bonds, so a formally empty shell has one too.", "Energies are from the Fermi level, and states are counted down to −12 eV, or −17 for Al 3p. A shell may have gaps between its marks, so its centre is a mean and needn't be a level. Weight in a distant band can pull a mark far out, and the centre too.", "Densities of states are of both spins, and are converged to about 5%, except beside narrow peaks and in dips. Those at the Fermi level are averaged over about 0.1 eV, so beside a steep edge they take in its tail.", "The rest of the states lies in shells that aren't named, such as most elements' outer s, or in no orbital, as between the atoms. Most metals' empty p shells aren't projected on, so their neighbours' counts and shares take in part of that weight.", "These states are calculated without spin–orbit coupling, which would split Ir 5d."], "values": {"filled_shells": {"Rh 4d": {"electrons_per_atom": 8.5, "centre_eV": -3.66, "lower_mark_eV": -6.1, "upper_mark_eV": -2.0}, "Ir 5d": {"electrons_per_atom": 8.2, "centre_eV": -4.01, "lower_mark_eV": -6.7, "upper_mark_eV": -2.1}, "Al 3p": {"electrons_per_atom": 2.1, "centre_eV": -5.09, "lower_mark_eV": -8.6, "upper_mark_eV": -1.9}}, "states_at_the_fermi_level_per_eV_per_atom": 0.24, "mean_states_per_eV_per_atom_in_ranges_from_the_fermi_level": {"−1.5 to 0 eV": 0.17, "−0.3 to 0 eV": 0.18, "0 to 0.3 eV": 0.43, "0 to 1.5 eV": 0.41}, "shares_at_the_fermi_level_percent": {"Rh 4d": 56, "Al 3p": 25, "Ir 5d": 11, "the rest": 8}, "states_at_the_fermi_level_per_eV_per_atom_of_its_element": {"Rh 4d": 0.36, "Ir 5d": 0.21, "Al 3p": 0.12}}, "structure": {"cell": {"a": 2.98, "b": 4.22, "c": 8.433}, "sites": [["Rh", "1a", 0, 0, 0], ["Rh", "2r", 0, 0.5, 0.2495], ["Ir", "1c", 0, 0, 0.5], ["Al", "1f", 0.5, 0.5, 0], ["Al", "1h", 0.5, 0.5, 0.5], ["Al", "2s", 0.5, 0, 0.2488]], "relaxed_in": "r²SCAN", "starting_structure": "a calculated one from the Alexandria database"}, "ground_state": {"method": "r²SCAN", "program": "our DFT code", "energy_above_hull_meV_per_atom": 1, "magnetic_order": "none"}, "notes_on_the_results": {"notes": ["Within 1.5 eV of the Fermi level the density of states, per eV and atom and averaged over about 0.1 eV, is highest (0.58) at +0.50 eV. Within 1.5 eV of the Fermi level it is lowest (0.12) at −0.45 eV."]}, "run_times": {"this_property": ["Our DFT code, r²SCAN single point with density of states (8 atoms, 540 k-points, 2,816-point k-mesh for the density of states): 17 s on 16 vCPUs (AMD EPYC)."]}}